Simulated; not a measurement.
{"material": "YPd₃ on H-terminated diamond(111)", "family": "contacts to diamond", "design": {"semiconductor": "diamond", "face": "(111)", "contact": "YPd3", "termination": "H"}, "name": "YPd₃ on H-terminated diamond(111)", "semiconductor": "diamond", "semiconductor_face": "(111)", "contact": "YPd3", "contact_structure": "relaxed from COD 1522384", "contact_space_group": "Pm-3m", "spin": "none, so any magnetic order is left out", "terminating_element": "H", "segregated_element": null, "method": "Periodic cells of alternating semiconductor and contact, each with two interfaces and its own orientation of the contact, which takes the strain. The learned potential PET-MAD chose each cell's endings and arrangement. Our DFT code then relaxed all but the semiconductor's middle in r²SCAN (PAW, 480 eV). A barrier joins r²SCAN's Fermi level to the bulk's HSE06 band edges through the electrostatic potential in that middle, with spin–orbit coupling in the valence edge. It and the interface energy are means of the cell's two interfaces. The interface energy is against the bulk semiconductor and the strained contact, whose strain energy is the learned potential's, at the chemical potentials given, which are in the middle of any range that is left free, and against the pure element for any added atoms. That with no reservoir has each cell at the potentials that favour it least, of those that the two crystals allow. A relaxation has settled once its forces are under 0.12 eV/Å and the next step promises under 0.03 eV, or once they are under 0.35 eV/Å and two steps have gained under 0.03 eV.", "check_against_measurements": {"summary": "This method failed its comparison with measurements on such contacts. Against published hole barriers of 38 contacts on bare or terminated diamond, it was 0.62 eV off (root mean square), and 0.31 eV too high on average. The difference between two contacts or terminations was 0.66 eV off, which ties with the 0.67 eV of predicting none. Compounds and interface energies are unchecked. That comparison came before terminated faces were made to keep their order, and a rerun of most of those cases was no better. The calculated gap is 5.30 eV, against a measured 5.47 (as quoted by Baumann and Nemanich, Journal of Applied Physics 83, 2072, 1998). So these values are this method's, and aren't known to be a real contact's.", "properties": {}}, "notes": ["with one cell, the barrier is that of the arrangement found, and another search could give a different one", "every interface is clean and at 0 K; the search lets the outer 3 to 4 Å of each crystal mix, which for a reactive metal can take up most or all of the contact, as that may be only 11 Å thick", "the search is short and can miss the lowest arrangement, and the barriers have no image lowering or band bending", "the k-mesh is shifted to leave out the zone's centre, so states at a band's very edge aren't sampled; a negative barrier means that the Fermi level lies in the band, and its size is rough", "VASP supplied the band edges' small steps from the k-mesh to the true extrema, and the spin–orbit shift", "each face has one terminating atom for each of its outer atoms, and the search favoured arrangements that keep that layer on it under the contact"], "electron_barrier_eV": 3.94, "hole_barrier_eV": 1.36, "hse06_band_gap_eV": 5.3, "interface_energy_J_per_m2": 0.2, "interface_energy_with_no_reservoir_J_per_m2": 0.73, "values_are": "means over the cells", "cells_without_a_result": 0, "barrier_standard_error_eV": 0.14, "barrier_standard_error_is": "from the 0.14 eV by which such a contact's cells usually scatter", "chemical_potentials_against_the_elements_eV": {"C": 0.0, "Y": -1.81, "Pd": -0.6}, "cells": [{"contact_face": "(100)", "contact_strains_percent": [6.5, 2.5], "area_angstrom2": 54.9, "formula": "C180H20Pd30Y12", "electron_barrier_eV": 3.94, "hole_barrier_eV": 1.36, "interface_energy_J_per_m2": 0.2, "k_mesh": [6, 2, 1], "largest_force_eV_per_angstrom": 0.155, "relaxation_settled": true, "thickest_mixed_layer_angstrom": 0.0, "contact_atoms": 42, "contact_atoms_over_3.6_angstrom_from_the_semiconductors": 42, "structure_from_the_learned_potential": {"lattice_angstrom": [[0.0, 4.361, 0.0], [-12.589, 0.0, 0.0], [-0.578, -0.04, 36.165]], "species": ["Pd", "Pd", "Pd", "Pd", "Pd", "Pd", "Pd", "Pd", "Pd", "Y", "Y", "Y", "H", "H", "H", "H", "H", "H", "H", "H", "H", "H", "C", "C", "C", "C", "C", "C", "C", "C", "C", "C", "C", "C", "C", "C", "C", "C", "C", "C", "C", "C", "C", "C", "C", "C", "C", "C", "C", "C", "C", "C", "C", "C", "C", "C", "C", "C", "C", "C", "C", "C", "C", "C", "C", "C", "C", "C", "C", "C", "C", "C", "C", "C", "C", "C", "C", "C", "C", "C", "C", "C", "C", "C", "C", "C", "C", "C", "C", "C", "C", "C", "C", "C", "C", "C", "C", "C", "C", "C", "C", "C", "C", "C", "C", "C", "C", "C", "C", "C", "C", "C", "C", "C", "C", "C", "C", "C", "C", "C", "C", "C", "C", "C", "C", "C", "C", "C", "C", "C", "C", "C", "C", "C", "C", "C", "C", "C", "C", "C", "C", "C", "C", "C", "C", "C", "C", "C", "C", "C", "C", "C", "C", "C", "C", "C", "C", "C", "C", "C", "C", "C", "C", "C", "C", "C", "C", "C", "C", "C", "C", "C", "C", "C", "C", "C", "C", "C", "C", "C", "C", "C", "C", "C", "C", "C", "C", "C", "C", "C", "C", "C", "C", "C", "C", "C", "C", "C", "C", "C", "C", "C", "H", "H", "H", "H", "H", "H", "H", "H", "H", "H", "Y", "Y", "Y", "Pd", "Pd", "Pd", "Pd", "Pd", "Pd", "Pd", "Pd", "Pd", "Y", "Pd", "Y", "Pd", "Y", "Pd", "Pd", "Pd", "Pd", "Pd", "Pd", "Pd", "Y", "Pd", "Y", "Pd", "Y", "Pd"], "cartesian_positions_angstrom": [[-7.692, 1.81, -14.155], [-11.888, 1.8, -14.15], [-3.493, 1.792, -14.149], [-9.794, 3.991, -14.14], [-5.594, 3.982, -14.138], [-1.398, 3.974, -14.136], [-9.791, 1.813, -12.391], [-5.596, 1.802, -12.392], [-1.396, 1.791, -12.386], [-7.692, 3.998, -12.198], [-11.885, 3.976, -12.186], [-3.49, 3.962, -12.188], [-6.286, 0.742, -9.551], [-5.051, 2.901, -9.556], [-0.003, 2.896, -9.555], [-1.254, 0.748, -9.558], [-2.498, 2.894, -9.548], [-8.83, 0.746, -9.559], [-3.79, 0.748, -9.551], [-10.057, 2.899, -9.559], [-11.314, 0.752, -9.553], [-7.553, 2.884, -9.556], [-6.293, 0.729, -8.443], [-1.261, 0.734, -8.449], [-5.039, 2.911, -8.447], [-8.815, 0.732, -8.45], [0.001, 2.91, -8.444], [-2.52, 2.912, -8.439], [-10.066, 2.912, -8.451], [-3.782, 0.73, -8.44], [-11.329, 0.729, -8.442], [-7.553, 2.91, -8.444], [-3.782, 3.637, -7.965], [-8.81, 3.64, -7.969], [-2.521, 1.456, -7.963], [-1.258, 3.64, -7.965], [-6.296, 3.636, -7.966], [-10.071, 1.461, -7.966], [0.001, 1.455, -7.964], [-11.326, 3.634, -7.968], [-7.554, 1.455, -7.968], [-5.038, 1.46, -7.964], [-2.517, 1.457, -6.416], [-8.814, 3.635, -6.418], [-3.774, 3.636, -6.416], [-5.035, 1.453, -6.418], [-6.296, 3.639, -6.418], [-10.075, 1.454, -6.417], [-0.002, 1.452, -6.415], [-1.263, 3.637, -6.415], [-7.554, 1.458, -6.42], [-11.334, 3.637, -6.417], [-5.035, 4.36, -5.906], [-1.258, 2.184, -5.905], [-6.294, 2.183, -5.907], [-7.556, 4.366, -5.908], [-8.815, 2.181, -5.907], [-3.777, 2.182, -5.904], [-11.333, 2.183, -5.906], [-0.004, 0.0, -5.906], [-10.074, 4.361, -5.907], [-2.519, 4.366, -5.904], [-5.031, -0.001, -4.366], [-6.293, 2.18, -4.365], [-1.258, 2.18, -4.366], [-7.551, 0.003, -4.366], [-8.812, 2.181, -4.367], [-3.772, 2.18, -4.364], [-11.332, 2.18, -4.365], [-10.072, 4.361, -4.367], [-2.515, 0.002, -4.364], [0.0, 0.001, -4.366], [-3.774, 0.727, -3.853], [-5.032, 2.906, -3.854], [-1.257, 0.728, -3.853], [-2.515, 2.909, -3.855], [-11.329, 0.726, -3.854], [-0.001, 2.908, -3.855], [-8.813, 0.726, -3.855], [-10.072, 2.908, -3.856], [-6.29, 0.725, -3.854], [-7.554, 2.909, -3.854], [-3.777, 0.727, -2.313], [-5.036, 2.907, -2.313], [-1.259, 0.727, -2.313], [-2.518, 2.907, -2.313], [-11.33, 0.727, -2.313], [0.0, 2.907, -2.313], [-8.812, 0.727, -2.313], [-10.071, 2.907, -2.313], [-6.294, 0.727, -2.313], [-7.553, 2.907, -2.313], [-2.518, 1.454, -1.799], [-3.777, 3.634, -1.799], [0.0, 1.454, -1.799], [-1.259, 3.634, -1.799], [-10.071, 1.454, -1.799], [-11.33, 3.634, -1.799], [-7.553, 1.454, -1.799], [-8.812, 3.634, -1.799], [-5.036, 1.454, -1.799], [-6.294, 3.634, -1.799], [-2.518, 1.454, -0.257], [-3.777, 3.634, -0.257], [0.0, 1.454, -0.257], [-1.259, 3.634, -0.257], [-10.071, 1.454, -0.257], [-11.33, 3.634, -0.257], [-7.553, 1.454, -0.257], [-8.812, 3.634, -0.257], [-5.036, 1.454, -0.257], [-6.294, 3.634, -0.257], [-1.259, 2.18, 0.257], [-2.518, 4.361, 0.257], [-11.33, 2.18, 0.257], [0.0, 4.361, 0.257], [-8.812, 2.18, 0.257], [-10.071, 4.361, 0.257], [-6.294, 2.18, 0.257], [-7.553, 4.361, 0.257], [-3.777, 2.18, 0.257], [-5.036, 4.361, 0.257], [-1.259, 2.18, 1.799], [-2.518, 4.361, 1.799], [-11.33, 2.18, 1.799], [0.0, 4.361, 1.799], [-8.812, 2.18, 1.799], [-10.071, 4.361, 1.799], [-6.294, 2.18, 1.799], [-7.553, 4.361, 1.799], [-3.777, 2.18, 1.799], [-5.036, 4.361, 1.799], [0.0, 2.907, 2.313], [-1.259, 0.727, 2.313], [-10.071, 2.907, 2.313], [-11.33, 0.727, 2.313], [-7.553, 2.907, 2.313], [-8.812, 0.727, 2.313], [-5.036, 2.907, 2.313], [-6.294, 0.727, 2.313], [-2.518, 2.907, 2.313], [-3.777, 0.727, 2.313], [0.002, 2.905, 3.856], [-1.256, 0.724, 3.855], [-10.073, 2.906, 3.854], [-11.331, 0.723, 3.853], [-7.554, 2.904, 3.855], [-8.812, 0.722, 3.854], [-5.033, 2.908, 3.854], [-6.297, 0.726, 3.854], [-2.515, 2.907, 3.856], [-3.776, 0.724, 3.852], [-12.586, 1.452, 4.371], [-1.255, 3.632, 4.368], [-2.517, 1.451, 4.369], [-7.555, 1.451, 4.37], [-11.329, 3.633, 4.37], [-8.813, 3.63, 4.369], [-5.035, 1.452, 4.367], [-3.774, 3.633, 4.371], [-10.072, 1.451, 4.366], [-6.294, 3.633, 4.368], [-1.258, 3.632, 5.909], [-11.329, 3.629, 5.91], [-7.556, 1.452, 5.911], [-2.52, 1.453, 5.911], [-3.777, 3.634, 5.91], [-6.298, 3.633, 5.911], [0.003, 1.451, 5.91], [-10.07, 1.45, 5.907], [-8.812, 3.632, 5.91], [-5.037, 1.452, 5.91], [-11.327, 2.177, 6.42], [-6.296, 2.177, 6.426], [-1.257, 2.176, 6.42], [-8.815, 2.179, 6.422], [-10.07, 4.358, 6.419], [-3.778, 2.18, 6.421], [-7.557, -0.002, 6.425], [-2.518, -0.001, 6.421], [-5.037, -0.002, 6.423], [-12.586, -0.002, 6.422], [-8.813, 2.176, 7.97], [-11.328, 2.177, 7.968], [-3.775, 2.178, 7.971], [-6.296, 2.175, 7.973], [-1.258, 2.173, 7.97], [-10.075, 4.354, 7.971], [-7.554, -0.0, 7.975], [-2.516, -0.004, 7.972], [-0.001, 0.0, 7.973], [-5.034, -0.003, 7.976], [-3.774, 0.723, 8.451], [0.0, 2.905, 8.447], [-7.556, 2.903, 8.45], [-8.817, 0.724, 8.45], [-5.036, 2.902, 8.456], [-11.33, 0.724, 8.448], [-10.07, 2.901, 8.456], [-1.259, 0.722, 8.455], [-6.293, 0.724, 8.459], [-2.515, 2.902, 8.458], [-5.046, 2.891, 9.566], [-3.764, 0.749, 9.561], [-7.554, 2.882, 9.56], [-0.007, 2.879, 9.559], [-11.319, 0.734, 9.557], [-8.832, 0.746, 9.56], [-2.505, 2.893, 9.567], [-10.079, 2.899, 9.564], [-1.268, 0.735, 9.563], [-6.285, 0.736, 9.568], [-4.082, 3.929, 12.165], [-8.273, 3.946, 12.17], [-12.466, 3.964, 12.177], [-6.177, 1.76, 12.375], [-10.369, 1.781, 12.382], [-1.976, 1.772, 12.382], [-1.981, 3.949, 14.122], [-6.175, 3.941, 14.122], [-10.369, 3.958, 14.126], [-4.077, 1.756, 14.136], [-8.27, 1.766, 14.14], [-12.466, 1.774, 14.143], [-12.47, 3.948, 16.131], [-1.979, 1.766, 16.123], [-8.271, 3.945, 16.131], [-10.369, 1.771, 16.126], [-4.077, 3.939, 16.129], [-6.173, 1.763, 16.124], [-1.979, 3.942, 18.075], [-12.469, 1.766, 18.076], [-10.371, 3.948, 18.076], [-8.27, 1.766, 18.077], [-6.173, 3.943, 18.076], [-4.075, 1.76, 18.076], [-12.47, 3.941, 20.019], [-1.977, 1.759, 20.029], [-8.272, 3.946, 20.018], [-10.371, 1.768, 20.027], [-4.075, 3.936, 20.02], [-6.172, 1.762, 20.029]]}, "structure_relaxed_in_r2scan": {"lattice_angstrom": [[0.0, 4.361, 0.0], [-12.589, 0.0, 0.0], [-0.573, -0.051, 36.39]], "species": ["Pd", "Pd", "Pd", "Pd", "Pd", "Pd", "Pd", "Pd", "Pd", "Y", "Y", "Y", "H", "H", "H", "H", "H", "H", "H", "H", "H", "H", "C", "C", "C", "C", "C", "C", "C", "C", "C", "C", "C", "C", "C", "C", "C", "C", "C", "C", "C", "C", "C", "C", "C", "C", "C", "C", "C", "C", "C", "C", "C", "C", "C", "C", "C", "C", "C", "C", "C", "C", "C", "C", "C", "C", "C", "C", "C", "C", "C", "C", "C", "C", "C", "C", "C", "C", "C", "C", "C", "C", "C", "C", "C", "C", "C", "C", "C", "C", "C", "C", "C", "C", "C", "C", "C", "C", "C", "C", "C", "C", "C", "C", "C", "C", "C", "C", "C", "C", "C", "C", "C", "C", "C", "C", "C", "C", "C", "C", "C", "C", "C", "C", "C", "C", "C", "C", "C", "C", "C", "C", "C", "C", "C", "C", "C", "C", "C", "C", "C", "C", "C", "C", "C", "C", "C", "C", "C", "C", "C", "C", "C", "C", "C", "C", "C", "C", "C", "C", "C", "C", "C", "C", "C", "C", "C", "C", "C", "C", "C", "C", "C", "C", "C", "C", "C", "C", "C", "C", "C", "C", "C", "C", "C", "C", "C", "C", "C", "C", "C", "C", "C", "C", "C", "C", "C", "C", "C", "C", "C", "C", "H", "H", "H", "H", "H", "H", "H", "H", "H", "H", "Y", "Y", "Y", "Pd", "Pd", "Pd", "Pd", "Pd", "Pd", "Pd", "Pd", "Pd", "Y", "Pd", "Y", "Pd", "Y", "Pd", "Pd", "Pd", "Pd", "Pd", "Pd", "Pd", "Y", "Pd", "Y", "Pd", "Y", "Pd"], "cartesian_positions_angstrom": [[-7.694, 1.815, -14.326], [-11.89, 1.813, -14.321], [-3.496, 1.811, -14.324], [-9.794, 3.995, -14.314], [-5.595, 3.993, -14.318], [-1.398, 3.992, -14.314], [-9.791, 1.815, -12.566], [-5.595, 1.813, -12.569], [-1.399, 1.81, -12.564], [-7.693, 3.997, -12.44], [-11.891, 3.993, -12.428], [-3.496, 3.989, -12.437], [-6.284, 0.736, -9.563], [-5.042, 2.897, -9.566], [-0.01, 2.896, -9.564], [-1.263, 0.736, -9.567], [-2.511, 2.899, -9.564], [-8.819, 0.74, -9.561], [-3.781, 0.744, -9.565], [-10.065, 2.899, -9.563], [-11.322, 0.741, -9.56], [-7.55, 2.896, -9.564], [-6.293, 0.727, -8.456], [-1.262, 0.727, -8.46], [-5.035, 2.907, -8.459], [-8.811, 0.729, -8.454], [-0.002, 2.907, -8.456], [-2.52, 2.91, -8.457], [-10.07, 2.908, -8.456], [-3.777, 0.73, -8.456], [-11.331, 0.727, -8.452], [-7.552, 2.908, -8.456], [-3.778, 3.637, -7.972], [-8.811, 3.636, -7.973], [-2.518, 1.457, -7.971], [-1.26, 3.635, -7.972], [-6.292, 3.634, -7.972], [-10.071, 1.455, -7.97], [-0.003, 1.453, -7.97], [-11.33, 3.633, -7.972], [-7.55, 1.455, -7.97], [-5.036, 1.455, -7.971], [-2.517, 1.457, -6.423], [-8.813, 3.634, -6.423], [-3.776, 3.634, -6.422], [-5.036, 1.455, -6.423], [-6.293, 3.635, -6.423], [-10.071, 1.455, -6.421], [0.001, 1.454, -6.421], [-1.261, 3.634, -6.422], [-7.554, 1.452, -6.421], [-11.33, 3.636, -6.422], [-5.035, 4.362, -5.911], [-1.258, 2.181, -5.909], [-6.296, 2.181, -5.91], [-7.553, 4.359, -5.909], [-8.812, 2.181, -5.909], [-3.777, 2.181, -5.91], [-11.33, 2.182, -5.909], [-0.002, 0.0, -5.91], [-10.071, 4.362, -5.908], [-2.518, 4.364, -5.91], [-5.034, -0.002, -4.369], [-6.295, 2.18, -4.369], [-1.258, 2.18, -4.368], [-7.551, 0.001, -4.368], [-8.81, 2.18, -4.368], [-3.776, 2.182, -4.368], [-11.33, 2.183, -4.368], [-10.072, 4.361, -4.367], [-2.519, 0.0, -4.368], [-0.0, 0.001, -4.368], [-3.778, 0.728, -3.855], [-5.037, 2.906, -3.854], [-1.26, 0.727, -3.855], [-2.517, 2.908, -3.854], [-11.33, 0.729, -3.855], [-0.001, 2.909, -3.854], [-8.811, 0.726, -3.855], [-10.069, 2.907, -3.854], [-6.291, 0.726, -3.854], [-7.552, 2.908, -3.854], [-3.777, 0.727, -2.313], [-5.036, 2.907, -2.313], [-1.259, 0.727, -2.313], [-2.518, 2.907, -2.313], [-11.33, 0.727, -2.313], [0.0, 2.907, -2.313], [-8.812, 0.727, -2.313], [-10.071, 2.907, -2.313], [-6.294, 0.727, -2.313], [-7.553, 2.907, -2.313], [-2.518, 1.454, -1.799], [-3.777, 3.634, -1.799], [0.0, 1.454, -1.799], [-1.259, 3.634, -1.799], [-10.071, 1.454, -1.799], [-11.33, 3.634, -1.799], [-7.553, 1.454, -1.799], [-8.812, 3.634, -1.799], [-5.036, 1.454, -1.799], [-6.294, 3.634, -1.799], [-2.518, 1.454, -0.257], [-3.777, 3.634, -0.257], [0.0, 1.454, -0.257], [-1.259, 3.634, -0.257], [-10.071, 1.454, -0.257], [-11.33, 3.634, -0.257], [-7.553, 1.454, -0.257], [-8.812, 3.634, -0.257], [-5.036, 1.454, -0.257], [-6.294, 3.634, -0.257], [-1.259, 2.18, 0.257], [-2.518, 4.361, 0.257], [-11.33, 2.18, 0.257], [0.0, 4.361, 0.257], [-8.812, 2.18, 0.257], [-10.071, 4.361, 0.257], [-6.294, 2.18, 0.257], [-7.553, 4.361, 0.257], [-3.777, 2.18, 0.257], [-5.036, 4.361, 0.257], [-1.259, 2.18, 1.799], [-2.518, 4.361, 1.799], [-11.33, 2.18, 1.799], [0.0, 4.361, 1.799], [-8.812, 2.18, 1.799], [-10.071, 4.361, 1.799], [-6.294, 2.18, 1.799], [-7.553, 4.361, 1.799], [-3.777, 2.18, 1.799], [-5.036, 4.361, 1.799], [0.0, 2.907, 2.313], [-1.259, 0.727, 2.313], [-10.071, 2.907, 2.313], [-11.33, 0.727, 2.313], [-7.553, 2.907, 2.313], [-8.812, 0.727, 2.313], [-5.036, 2.907, 2.313], [-6.294, 0.727, 2.313], [-2.518, 2.907, 2.313], [-3.777, 0.727, 2.313], [0.0, 2.906, 3.855], [-1.26, 0.726, 3.854], [-10.072, 2.907, 3.854], [-11.33, 0.727, 3.854], [-7.554, 2.908, 3.854], [-8.81, 0.726, 3.854], [-5.033, 2.907, 3.855], [-6.295, 0.726, 3.854], [-2.518, 2.907, 3.854], [-3.776, 0.727, 3.854], [-12.59, 1.453, 4.367], [-1.258, 3.633, 4.369], [-2.518, 1.454, 4.37], [-7.552, 1.455, 4.369], [-11.33, 3.635, 4.368], [-8.813, 3.634, 4.368], [-5.036, 1.453, 4.368], [-3.775, 3.635, 4.369], [-10.069, 1.453, 4.366], [-6.294, 3.633, 4.366], [-1.257, 3.632, 5.91], [-11.332, 3.633, 5.909], [-7.552, 1.453, 5.91], [-2.521, 1.452, 5.911], [-3.775, 3.636, 5.91], [-6.295, 3.636, 5.908], [0.001, 1.456, 5.908], [-10.07, 1.452, 5.908], [-8.812, 3.634, 5.909], [-5.035, 1.454, 5.91], [-11.328, 2.18, 6.422], [-6.294, 2.182, 6.42], [-1.26, 2.178, 6.422], [-8.811, 2.18, 6.421], [-10.072, 4.359, 6.421], [-3.778, 2.183, 6.422], [-7.553, -0.001, 6.422], [-2.515, -0.001, 6.422], [-5.035, 0.0, 6.422], [-12.589, 0.003, 6.421], [-8.811, 2.178, 7.969], [-11.329, 2.18, 7.971], [-3.776, 2.18, 7.972], [-6.294, 2.18, 7.969], [-1.259, 2.18, 7.972], [-10.071, 4.358, 7.971], [-7.552, 0.002, 7.971], [-2.517, -0.0, 7.972], [-0.0, 0.0, 7.972], [-5.036, 0.003, 7.973], [-3.775, 0.727, 8.456], [0.0, 2.907, 8.455], [-7.554, 2.907, 8.453], [-8.814, 0.725, 8.454], [-5.035, 2.908, 8.454], [-11.329, 0.726, 8.454], [-10.07, 2.904, 8.457], [-1.259, 0.728, 8.457], [-6.295, 0.729, 8.459], [-2.518, 2.906, 8.459], [-5.047, 2.896, 9.562], [-3.771, 0.741, 9.565], [-7.544, 2.893, 9.562], [-0.002, 2.892, 9.564], [-11.317, 0.738, 9.562], [-8.821, 0.74, 9.563], [-2.51, 2.896, 9.567], [-10.072, 2.896, 9.565], [-1.269, 0.74, 9.565], [-6.293, 0.738, 9.566], [-4.075, 3.939, 12.334], [-8.264, 3.941, 12.356], [-12.462, 3.943, 12.329], [-6.169, 1.758, 12.472], [-10.364, 1.763, 12.468], [-1.974, 1.76, 12.46], [-1.972, 3.941, 14.206], [-6.165, 3.94, 14.219], [-10.369, 3.943, 14.215], [-4.068, 1.76, 14.22], [-8.268, 1.762, 14.229], [-12.465, 1.762, 14.216], [-12.466, 3.942, 16.208], [-1.972, 1.762, 16.187], [-8.268, 3.942, 16.213], [-10.368, 1.762, 16.189], [-4.067, 3.942, 16.21], [-6.167, 1.761, 16.191], [-1.972, 3.942, 18.139], [-12.464, 1.762, 18.138], [-10.367, 3.943, 18.139], [-8.268, 1.762, 18.139], [-6.168, 3.942, 18.139], [-4.069, 1.761, 18.139], [-12.463, 3.942, 20.073], [-1.972, 1.761, 20.091], [-8.268, 3.943, 20.071], [-10.366, 1.763, 20.09], [-4.069, 3.941, 20.071], [-6.168, 1.762, 20.09]]}}], "notes_on_the_results": {"notes": ["the search could add or remove atoms at the chemical potentials given, as if from a reservoir, and the interface energy includes what that gained; had the two crystals been their only source, with pure elements left over, the same cells would give 0.73 J/m², or less if those elements reacted in turn"]}, "run_times": ["structure search with the learned potential PET-MAD (242 atoms): 2,108 s on 16 vCPUs (AMD EPYC).", "r²SCAN relaxation in our DFT code (242 atoms): 543 s on 16 vCPUs (AMD EPYC).", "r²SCAN single point in our DFT code (242 atoms): 408 s on 16 vCPUs (AMD EPYC)."]}